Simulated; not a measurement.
{"formula": "SrPb(OH)2Br2", "space_group": "Cm", "property": "refractive index and optical absorption", "method": {"name": "r²SCAN by independent particles, moved to HSE06's gap, without excitons, local fields, phonons or spin–orbit coupling", "program": "dft", "known_error": "In our tests on 54 crystals with direct gaps over 1.2 eV, it missed the refractive index measured below the gap by 3% on average, while Abbe numbers were about a quarter too high, and absorption near the edge was often only half the measured."}, "notes": ["If p, d or f levels of Pb form a band edge, spin–orbit coupling mixes them, which can shrink the spread between polarisations.", "The onsets share the error of HSE06's gap. In our tests on ten halides of Tl or Pb, HSE06 without spin–orbit coupling missed the measured gap by 0.3 eV on average, either way.", "In our tests on five halides of Tl or Pb, HSE06's gap with the coupling was 0.4 to 1.0 eV narrower than the measured one.", "Coordinates of k are in the reciprocal axes of the conventional cell.", "The remaining notes are on the crystal's structure and ground state.", "The gap in r²SCAN is typically 20 to 30% too narrow, by our tests.", "With spin–orbit coupling a gap in r²SCAN is usually too narrow, so it needn't be nearer the real one than the gap without."], "caution": "Some of these results are doubtful; see the notes after them.", "values": {"refractive_index_at_long_wavelengths": 1.94, "electronic_permittivity": 3.75, "refractive_index_at_589_nm": 1.99, "refractive_index_at_589_nm_by_polarisation": {"nearly perpendicular to the ab plane": 1.94, "along b": 1.99, "at 7° from a": 2.05}, "birefringence_at_long_wavelengths": 0.095, "birefringence_at_589_nm": 0.115, "abbe_number": 23, "onset_of_direct_absorption_at_1_per_μm_eV": 4.22, "onset_above_band_gap_eV": 0.02, "onset_of_direct_absorption_at_10_per_μm_eV": 4.78, "direct_absorption_at_589_nm_per_μm": 0, "efficiency_of_an_ideal_solar_cell_0.5_μm_thick_by_direct_absorption_percent": 0.0}, "structure": {"cell": {"a": 11.566, "b": 4.08, "c": 7.511, "beta": 118.02}, "sites": [["Sr", "2a", 0, 0, 0], ["Pb", "2a", 0.3495, 0, 0.4991], ["O", "2a", 0.3748, 0, 0.8259], ["O", "2a", 0.968, 0, 0.6447], ["H", "2a", 0.0389, 0, 0.6109], ["H", "2a", 0.2933, 0, 0.8321], ["Br", "2a", 0.5858, 0, 0.3902], ["Br", "2a", 0.7287, 0, 0.0396]], "relaxed_in": "r²SCAN", "starting_structure": "a calculated one from the Open Quantum Materials Database"}, "ground_state": {"method": "r²SCAN", "program": "dft", "energy_above_hull_meV_per_atom": 0, "magnetic_order": "none"}, "notes_on_the_results": {"notes": ["Every transition is moved up by 0.51 eV, which makes the least direct gap 4.22 eV, as in HSE06. The band gap in HSE06 is 4.19 eV, and without phonons nothing is absorbed between the two.", "The transition across r²SCAN's least direct gap, at the zone-boundary point k = (1, 0, 0), is allowed: its Kane energy 2|p|²/m is 2.24 eV, as a mean over polarisations.", "Some polarisation reaches 1 per μm at 4.22 eV, and at 4.75 eV all of them do, a spread of 0.54 eV. The first polarisation lies at 12° from a and the last along b, 90° apart.", "Up to 11 eV, the mean ε₂, smoothed by 0.1 eV, has peaks of 5.4 at 5.9 eV and 4.5 at 8.5 eV.", "Spin–orbit coupling, which is left out, narrows the least direct gap by 0.38 eV, and may move the onsets by as much."]}, "run_times": {"this_property": ["HSE06 single point with band energies (8 atoms, 36 k-points, bands at 3 k-points): 7 s on 16 vCPUs (AMD EPYC).", "r²SCAN single point with independent-particle optics (8 atoms, 108 k-points, 62 bands, k·p interpolation between the k-points): 46 s on 4 vCPUs (AMD EPYC).", "r²SCAN single point with independent-particle optics (8 atoms, 108 k-points, 1 k-point for the optics, 22 empty bands): 18 s on 4 vCPUs (AMD EPYC).", "Together these used 6.1 vCPU-minutes."]}}